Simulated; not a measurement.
{"formula": "Ca5AgZn2", "space_group": "I4/mcm", "property": "optical response and colour of a metal", "method": {"name": "r²SCAN", "program": "dft", "known_error": "In our tests on 21 metals, its reflectance near 633 nm missed the measured one by 4 percentage points in the median, but by 19 to 28 in copper, TiN and AuAl₂, and in an earlier test by 38 in VN."}, "notes": ["The spectrum is that of independent particles, without local fields or spin–orbit coupling. The free electrons' damping isn't calculated, but taken as 0.1 eV. The transitions between bands are smeared by 0.1 eV, and their lifetimes, which would smooth peaks and dips, are left out.", "A reflectance is a flat surface's at normal incidence, and the colour is that of its mirror reflection in daylight. They and ε are means over polarisations. The film is free-standing and has that mean ε, and the sunlight is AM1.5G. The sphere is far smaller than the wavelength, and a value for a range is a mean over photon energy.", "The lowest plasmon is taken as the first energy at which ε₁ rises through zero with an ε₂ under 2, or under 5 if that zero is sharp. The strongest peak of energy loss can lie far higher. Over 8 eV ε₁ often grazes zero, so the plasmon can be many eV wide, and another zero could have counted. Its energy hasn't been tested against measurement."], "structure": {"cell": {"a": 7.804, "c": 15.403}, "sites": [["Ca", "4c", 0, 0, 0], ["Ca", "16l", 0.1715, 0.6715, 0.1463], ["Ag", "4a", 0, 0, 0.25], ["Zn", "8h", 0.3847, 0.8847, 0]], "relaxed_in": "r²SCAN", "starting_structure": "a calculated one from the Alexandria database"}, "values": {"unscreened_plasma_energy_of_free_electrons_eV": 3.12, "least_unscreened_plasma_energy_over_polarisations_eV": 2.93, "polarisation_of_plasmon_and_onset": "none, as they are those of the mean ε", "lowest_plasmon_eV": 10.27, "interband_onset_eV": null, "reflectance_percent": {"450 nm": 77, "550 nm": 74, "633 nm": 74, "650 nm": 74}, "permittivity_at_633_nm": {"ε1": -11, "ε2": 7.4}, "interband_ε2": {"0.5 eV": 87, "0.75 eV": 47, "1 eV": 32, "1.25 eV": 18, "1.5 eV": 12, "2 eV": 7.0, "3 eV": 1.6, "5 eV": 3.4}, "plasmonic_quality_−ε1/ε2_at_633_nm": 1.5, "colour_CIELAB": {"L*": 89, "a*": 0, "b*": -1, "C*": 1}, "sunlight_absorbed_by_an_opaque_piece_percent": 25, "daylight_through_a_10_nm_film_percent": 49, "width_of_hyperbolic_range_eV": 0.0, "absorption_of_a_small_sphere_in_water_um2_per_um3": {"400 to 700 nm": 62, "700 to 1350 nm": 4.6}, "mean_interband_ε2_from_800_to_2500_nm": 35}, "ground_state": {"method": "r²SCAN", "program": "dft", "energy_above_hull_meV_per_atom": 0, "magnetic_order": "none"}, "notes_on_the_results": {"notes": ["The free electrons' plasma energy is 3.12 eV (3.2 across c and 2.9 along c). The mean ε₁ first rises through zero at 4.35 eV, but with an ε₂ of 2.2 that is too damped to count as a plasmon. With such a loss a zero counts only if its width is under a fifth of its energy, and this one's width is 2.33 eV. The lowest zero that is sharp, or has little loss, is the plasmon at 10.27 eV.", "Up to 8 eV, the mean ε₂ of the transitions between bands has local peaks of 2.7 at 3.8 eV and 3.7 at 5.3 eV. It is already over 1 at 0.3 eV, the lowest energy that is looked at, so no onset is given. A clear window, in which it stays under 1 just above the plasmon, is looked for only where the plasmon lies under 5 eV.", "At 633 nm, depending on the polarisation, it reflects 73% across c and 76% along c, a contrast of 3 points.", "Between 0.5 and 5 eV, a small sphere of it in water absorbs with its most prominent peak at 2.96 eV, where its cross-section for each volume is 189 μm² per μm³ and ε is −3.0 + 1.4i for the polarisation that absorbs most. The sphere's plasmon needs ε₁ near −3.5 and a small ε₂.", "From 5.28 eV to 5.81 eV, ε₁ is negative for one polarisation and positive for another, and that is the widest of several such stretches. But to count as hyperbolic it has to be larger in size than ε₂ in both, and no such range is 0.05 eV wide. Within that stretch it comes nearest at 5.70 eV, where ε is −0.38 + 3.4i across c and 0.43 + 3.7i along c."]}, "run_times": {"this_property": ["r²SCAN single point with independent-particle optics (16 atoms, 147 k-points, 272 bands, k·p interpolation between the k-points): 4.7 min on 4 vCPUs (Intel Xeon)."]}}